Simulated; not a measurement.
{"material": "amorphous SiO₂/largely crystalline HfO₂ with an oxide layer of 75% Po and 25% La", "family": "dipole layers between amorphous silica and largely crystalline hafnia", "design": {"dopant": "La", "codopant": "Po", "share": 75}, "added_cations_1e14_per_cm2": {"La": 1.81, "Po": 5.44}, "method": "Learned potentials made this structure. NEP89 quenched the two films, and PET-MAD relaxed them, and then, with every mass set to 25 u, melted the middle of the stack at 5000 K, held it at 3200 K for 4.5 ps, cooled it to 1400 K in 9 ps and then to 100 K, and relaxed it. r²SCAN at 500 eV (PAW, Γ point, dipole correction) then relaxed it for up to 12 steps, towards 0.12 eV/Å. Atoms tagged 0 stayed where the potentials put them, and those tagged 2 moved as one body. The undoped stacks' and crystalline oxides' values were calculated beforehand in the DFT code, with the same PAW files. A threshold shift is the vacuum step of a blank, which is the same stack with a layer of HfO₂, less this stack's.", "check_against_measurements": "This method missed its check: for six elements, differences between mean shifts were 0.32 V off, where 0.25 was allowed and predicting no change gives 0.44. That supports a large change's direction, and not its size. The other quantities are unchecked. No measured shift was compared for Po.", "limits": "There is no silicon channel, gate metal or fixed charge, and the layer was put at the interface by hand. The potentials have no explicit long-range electrostatics. PET-MAD's energies favour large dipoles more than r²SCAN's do, so it probably exaggerates differences between layers. The slab's free faces can set its gap. The melt's height is fixed by an assumed volume for each oxide, which the added thickness mostly repeats.", "note": "This is one small glass. Its step scatters from glass to glass by 0.6 to 1.2 V, depending on the layer, so only the mean of many is a prediction. A state's shares are as the DFT code divides it among the atoms, and another division would give other shares.", "zero_of_the_shifts": "The blank only adds HfO₂ to HfO₂, which should shift nothing, yet its vacuum step lies 0.26 ± 0.05 V from that of the stack with no layer, for an unknown cause. So the zero of these shifts is unsure by about that much, and those from the blank were mostly more negative than the measured ones.", "threshold_shift_of_all_cells_V": {"mean": -0.697, "standard_error": 0.066, "cells": 127, "mean_from_the_stack_with_no_layer": -0.438}, "r2SCAN": {"vacuum_step_hafnia_less_silica_eV": -1.462, "slab_gap_eV": 3.132, "highest_filled_state_shares": {"O": 0.94, "Si": 0.02, "Hf": 0.01, "Po": 0.02, "La": 0.01}, "lowest_empty_state_shares": {"O": 0.44, "Si": 0.02, "Hf": 0.01, "Po": 0.52, "La": 0.01}, "threshold_shift_V": 0.695, "largest_force_left_eV_per_angstrom": 0.376, "dopants": {"La": {"effective_coordination_number": 4.29, "oxygen_bond_angstrom": 2.364, "share_of_its_oxygens_on_Si": 0.78, "share_of_its_oxygens_on_Hf": 0.22}, "Po": {"effective_coordination_number": 4.27, "oxygen_bond_angstrom": 2.123, "share_of_its_oxygens_on_Si": 0.27, "share_of_its_oxygens_on_Hf": 0.73}}, "Si_O_Si_bridges": 41, "oxygens_on_one_Si": 14, "O_O_bonds": 0}, "structure_from_the_learned_potentials": {"cell_angstrom": [10.5, 10.5, 30.0], "elements": "O Si Si O O Si Si O O Si O O O O O O Si Si O O O O O Si O O O O O Si O O Si Si Si O O O O O Si O Si O O Si O Si O O O O O O Si Si Si O Si O Si O O O O O Si Si Si O O O O O Hf O O O O O Hf O Hf O Hf O O O O Hf O O O O O Hf O Hf Hf O Hf O O Hf Hf O O O O Hf O O Hf O O Hf Hf O Hf Hf O Hf Hf O O O Hf O O O O Hf O Hf O O Hf Hf O O O O O O Po O O O Po O O La Po O O La O Po O O Po O O O O Po O", "tags": "10001001011011011111001100001111101001110010110010011001110010110010011122221221212122121122222112222121121211221221121211111121211221122211111111111111111111111111111", "positions_angstrom": [[2.144, 4.672, 10.198], [0.858, 0.258, 6.693], [0.683, 7.931, 6.346], [0.767, 7.976, 7.976], [3.695, 3.149, 18.771], [5.648, 7.048, 6.6], [1.409, 3.101, 6.759], [9.817, 3.382, 12.691], [6.904, 7.275, 5.548], [1.518, 1.308, 15.645], [8.93, 6.707, 11.887], [8.52, 2.298, 8.221], [0.313, 1.014, 16.727], [5.318, 0.465, 11.828], [2.857, 6.079, 8.065], [2.369, 0.151, 14.954], [10.134, 7.483, 12.653], [8.468, 9.174, 17.219], [6.28, 7.018, 11.057], [1.869, 9.093, 10.335], [10.346, 3.455, 6.5], [1.143, 9.414, 5.812], [9.944, 9.074, 12.37], [9.45, 10.057, 11.199], [4.306, 6.373, 5.944], [8.108, 4.556, 7.0], [7.948, 8.412, 7.632], [8.141, 2.042, 5.748], [7.855, 10.307, 11.281], [7.483, 2.527, 9.463], [0.712, 4.579, 14.568], [3.246, 7.019, 10.51], [5.462, 5.608, 11.364], [8.178, 8.204, 6.012], [6.373, 0.137, 10.658], [1.36, 10.481, 8.216], [1.685, 6.778, 5.818], [0.015, 3.261, 10.211], [6.167, 9.423, 9.591], [1.035, 7.047, 11.912], [8.206, 0.493, 6.302], [6.148, 6.028, 7.748], [10.328, 3.293, 14.21], [6.993, 0.261, 7.396], [10.208, 0.962, 11.561], [2.315, 7.944, 11.43], [1.627, 2.932, 8.346], [8.802, 3.104, 6.825], [9.918, 9.483, 9.745], [5.395, 8.51, 7.33], [6.852, 3.969, 9.251], [8.194, 2.485, 10.911], [4.679, 5.082, 10.027], [9.749, 0.4, 6.816], [2.838, 5.842, 6.471], [1.613, 3.145, 9.949], [7.723, 6.183, 11.004], [6.923, 4.857, 11.657], [6.639, 9.308, 8.065], [1.596, 1.596, 6.126], [9.724, 2.506, 11.362], [2.412, 4.269, 6.186], [3.018, 8.724, 12.599], [2.434, 2.473, 16.276], [9.667, 7.594, 5.822], [8.064, 9.692, 5.307], [3.228, 5.695, 9.608], [0.899, 9.18, 9.067], [7.376, 5.182, 8.317], [8.219, 6.026, 9.443], [6.344, 1.428, 9.657], [2.302, 2.126, 10.953], [4.737, 6.549, 22.882], [4.407, 8.299, 24.693], [3.259, 10.049, 24.267], [7.216, 4.799, 24.646], [0.989, 3.146, 18.977], [9.66, 8.302, 24.69], [7.259, 10.053, 22.687], [6.196, 10.248, 19.056], [0.595, 1.299, 23.16], [3.358, 8.326, 20.804], [5.852, 4.798, 23.168], [9.847, 8.331, 17.099], [3.262, 3.049, 24.264], [1.964, 4.805, 24.643], [8.928, 3.009, 15.01], [7.265, 6.543, 22.685], [6.305, 6.321, 18.944], [7.553, 10.102, 20.553], [4.735, 3.049, 22.874], [4.733, 10.052, 22.882], [9.986, 6.553, 22.877], [1.962, 1.299, 24.633], [9.66, 4.805, 24.693], [2.246, 10.148, 20.588], [3.655, 6.493, 19.042], [8.515, 6.55, 24.27], [5.85, 1.302, 23.172], [9.658, 1.295, 24.688], [8.513, 3.05, 24.275], [3.508, 4.721, 15.186], [2.009, 3.053, 22.681], [2.278, 3.069, 20.54], [4.896, 4.791, 19.398], [7.265, 3.05, 22.689], [3.381, 4.76, 20.82], [9.985, 3.053, 22.885], [0.932, 1.322, 20.959], [10.139, 8.184, 19.337], [9.979, 10.05, 22.872], [7.218, 8.299, 24.639], [4.22, 3.192, 16.567], [2.009, 10.046, 22.68], [2.014, 6.549, 22.68], [7.587, 2.967, 20.589], [7.556, 6.494, 20.57], [4.404, 1.304, 24.693], [6.153, 6.567, 16.784], [3.262, 6.548, 24.268], [5.929, 3.042, 15.274], [4.919, 1.388, 19.298], [2.213, 6.489, 20.528], [8.646, 4.74, 20.837], [0.85, 4.824, 20.977], [3.618, 10.149, 19.011], [0.6, 4.804, 23.166], [6.108, 8.264, 20.958], [1.966, 8.301, 24.637], [8.961, 6.498, 19.095], [0.881, 8.195, 21.006], [8.513, 10.049, 24.269], [7.216, 1.304, 24.648], [10.063, 4.78, 19.306], [7.213, 8.175, 17.414], [4.406, 4.795, 24.688], [0.599, 8.303, 23.162], [5.848, 8.301, 23.168], [5.019, 1.437, 17.204], [8.67, 1.234, 20.624], [6.112, 4.872, 21.065], [8.648, 8.338, 20.759], [3.426, 1.398, 20.733], [7.82, 10.248, 16.153], [5.694, 9.96, 16.249], [8.778, 9.85, 18.703], [5.116, 4.876, 17.279], [4.06, 2.529, 13.312], [6.052, 2.022, 13.485], [10.165, 7.23, 14.212], [0.781, 1.977, 14.288], [0.419, 6.422, 16.071], [10.37, 1.3, 18.784], [0.906, 9.905, 19.101], [5.226, 7.908, 15.701], [2.73, 0.445, 12.642], [6.138, 1.296, 21.062], [8.006, 3.767, 16.643], [7.605, 5.62, 15.867], [0.938, 6.518, 18.89], [2.934, 4.349, 13.362], [6.185, 3.074, 19.168], [5.531, 0.26, 14.382], [9.794, 4.716, 17.128], [8.832, 3.172, 18.898], [4.77, 8.391, 19.31], [4.536, 5.477, 12.681]]}, "structure_after_r2SCAN": {"cell_angstrom": [10.5, 10.5, 30.0], "elements": "O Si Si O O Si Si O O Si O O O O O O Si Si O O O O O Si O O O O O Si O O Si Si Si O O O O O Si O Si O O Si O Si O O O O O O Si Si Si O Si O Si O O O O O Si Si Si O O O O O Hf O O O O O Hf O Hf O Hf O O O O Hf O O O O O Hf O Hf Hf O Hf O O Hf Hf O O O O Hf O O Hf O O Hf Hf O Hf Hf O Hf Hf O O O Hf O O O O Hf O Hf O O Hf Hf O O O O O O Po O O O Po O O La Po O O La O Po O O Po O O O O Po O", "tags": "10001001011011011111001100001111101001110010110010011001110010110010011122221221212122121122222112222121121211221221121211111121211221122211111111111111111111111111111", "positions_angstrom": [[2.201, 4.672, 10.214], [0.858, 0.258, 6.693], [0.683, 7.931, 6.346], [0.767, 7.976, 7.976], [4.318, 3.294, 18.794], [5.648, 7.048, 6.6], [1.409, 3.101, 6.759], [10.029, 3.314, 12.73], [6.904, 7.275, 5.548], [1.961, 1.368, 15.632], [8.934, 6.659, 11.953], [8.52, 2.298, 8.221], [0.793, 1.262, 16.765], [5.383, 0.394, 11.861], [2.857, 6.079, 8.065], [2.48, 0.096, 14.834], [10.149, 7.479, 12.651], [9.204, 9.419, 17.167], [6.338, 7.059, 11.059], [1.857, 9.102, 10.353], [10.346, 3.455, 6.5], [1.143, 9.414, 5.812], [9.928, 9.06, 12.357], [9.482, 10.057, 11.187], [4.306, 6.373, 5.944], [8.108, 4.556, 7.0], [7.948, 8.412, 7.632], [8.141, 2.042, 5.748], [7.899, 10.335, 11.295], [7.526, 2.549, 9.492], [1.03, 4.83, 14.34], [3.248, 7.048, 10.487], [5.479, 5.677, 11.366], [8.178, 8.204, 6.012], [6.419, 0.121, 10.668], [1.36, 10.481, 8.216], [1.685, 6.778, 5.818], [0.074, 3.272, 10.21], [6.198, 9.424, 9.598], [1.012, 7.025, 11.873], [8.206, 0.493, 6.302], [6.148, 6.028, 7.748], [10.715, 3.447, 14.176], [6.993, 0.261, 7.396], [10.259, 0.948, 11.547], [2.293, 7.926, 11.424], [1.627, 2.932, 8.346], [8.802, 3.104, 6.825], [9.916, 9.475, 9.734], [5.395, 8.51, 7.33], [6.852, 3.969, 9.251], [8.275, 2.551, 10.937], [4.714, 5.136, 10.029], [9.749, 0.4, 6.816], [2.838, 5.842, 6.471], [1.671, 3.157, 9.941], [7.75, 6.178, 11.014], [6.914, 4.873, 11.663], [6.639, 9.308, 8.065], [1.596, 1.596, 6.126], [9.82, 2.505, 11.37], [2.412, 4.269, 6.186], [2.978, 8.663, 12.628], [3.16, 2.258, 16.248], [9.667, 7.594, 5.822], [8.064, 9.692, 5.307], [3.249, 5.714, 9.603], [0.899, 9.18, 9.067], [7.376, 5.182, 8.317], [8.237, 6.01, 9.453], [6.395, 1.45, 9.725], [2.376, 2.137, 10.934], [5.404, 6.754, 22.886], [5.074, 8.504, 24.697], [3.925, 10.254, 24.271], [7.883, 5.004, 24.65], [1.596, 3.355, 18.99], [10.327, 8.507, 24.694], [7.926, 10.258, 22.691], [6.863, 10.438, 19.0], [1.262, 1.504, 23.164], [4.018, 8.539, 20.834], [6.518, 5.004, 23.172], [10.598, 8.586, 17.078], [3.928, 3.254, 24.268], [2.631, 5.01, 24.647], [9.468, 3.153, 15.159], [7.931, 6.748, 22.689], [6.959, 6.533, 18.923], [8.194, 10.283, 20.544], [5.402, 3.254, 22.878], [5.4, 10.257, 22.886], [10.653, 6.758, 22.881], [2.629, 1.504, 24.637], [10.326, 5.01, 24.697], [2.897, 10.347, 20.59], [4.339, 6.685, 19.098], [9.182, 6.755, 24.274], [6.516, 1.507, 23.176], [10.324, 1.5, 24.692], [9.18, 3.256, 24.279], [3.763, 4.724, 15.222], [2.676, 3.258, 22.684], [2.912, 3.261, 20.542], [5.527, 4.96, 19.398], [7.932, 3.255, 22.693], [4.052, 4.93, 20.834], [10.652, 3.258, 22.889], [1.573, 1.536, 20.956], [10.824, 8.412, 19.348], [10.646, 10.255, 22.876], [7.885, 8.504, 24.643], [4.77, 3.338, 16.52], [2.676, 10.252, 22.684], [2.68, 6.754, 22.684], [8.242, 3.204, 20.595], [8.223, 6.724, 20.584], [5.071, 1.509, 24.697], [6.708, 6.788, 16.881], [3.928, 6.754, 24.272], [6.265, 3.155, 15.111], [5.56, 1.575, 19.349], [2.89, 6.698, 20.562], [9.338, 4.958, 20.818], [1.526, 5.042, 20.981], [4.283, 10.362, 19.028], [1.267, 5.009, 23.17], [6.787, 8.476, 20.964], [2.633, 8.506, 24.641], [9.602, 6.752, 19.101], [1.543, 8.41, 21.014], [9.18, 10.254, 24.273], [7.882, 1.509, 24.652], [10.746, 5.038, 19.296], [7.964, 8.377, 17.184], [5.073, 5.0, 24.692], [1.266, 8.508, 23.166], [6.514, 8.506, 23.172], [5.761, 1.631, 17.241], [9.314, 1.443, 20.603], [6.796, 5.08, 21.044], [9.329, 8.565, 20.793], [4.08, 1.6, 20.79], [8.579, 10.615, 16.238], [6.45, 10.284, 16.412], [9.434, 10.013, 18.711], [5.691, 5.023, 17.268], [4.312, 2.474, 13.278], [6.308, 2.057, 13.426], [10.237, 7.325, 14.227], [1.37, 2.294, 14.317], [1.018, 6.732, 15.866], [10.937, 1.538, 18.849], [1.55, 10.147, 19.111], [5.438, 8.204, 16.431], [2.91, 0.425, 12.552], [6.798, 1.48, 21.052], [8.641, 4.08, 16.719], [8.068, 5.79, 15.818], [1.604, 6.736, 18.935], [3.169, 4.264, 13.411], [6.834, 3.275, 19.187], [6.123, 0.352, 14.467], [10.406, 5.04, 17.125], [9.478, 3.372, 18.854], [5.4, 8.568, 19.304], [4.548, 5.604, 12.683]]}, "run_times": ["melt and quench of 2 cells with the learned potential PET-MAD, 64 runs (167 atoms): 2,121 to 5,614 s each on 4 vCPUs (AMD EPYC, Intel Xeon).", "r²SCAN relaxation, 128 runs (167 atoms): 525 to 2,650 s each on 16 vCPUs (AMD EPYC, Intel Xeon).", "HSE06 single point, 4 runs (167 atoms): 605 to 1,013 s each on 16 vCPUs (AMD EPYC)."]}